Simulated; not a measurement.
{"formula": "FeCoP2", "space_group": "Pmc2_1", "property": "Bader charges", "method": {"name": "r²SCAN, with Bader's analysis of the density", "program": "our DFT code", "known_error": "In our tests on over 100 crystals, our DFT code's and VASP's mean charges of an element differed by 0.01 e in the median, and by about 0.3 e at most, in perchlorates, where our DFT code's match a calculation with all the electrons."}, "notes": ["Sites are numbered by element in the order of the structure's list, and are given only where an element's atoms differ by 0.05 e or more.", "A range is over the atoms of one site, which the magnetic order or its distortion makes unlike.", "A Bader charge is not an oxidation state: in a salt it's usually smaller, and in an alloy it also counts how the atoms share the space.", "Our own script averages the atoms' charges, and gives any maximum of the density on a bond between two like atoms of a non-metal or metalloid to those atoms.", "Electrons between the atoms, as in an electride, count as an atom's unless the density has a maximum there.", "The remaining notes are on the crystal's structure and ground state.", "r²SCAN puts the magnetic metals Cr, Fe and Co too low in energy beside many of their compounds, so one that has been made can seem unstable, most of all where that element is among its competing phases.", "r²SCAN can give a metal moments that are too large, or that the real one lacks, and can choose the wrong order."], "caution": "The crystal's structure or ground state is in some doubt; see the notes after the results.", "structure": {"cell": {"a": 3.208, "b": 5.579, "c": 5.011}, "sites": [["Fe", "2a", 0, 0.0515, 0], ["Co", "2b", 0.5, 0.4535, -0.0031], ["P", "2a", 0, 0.3249, 0.3113], ["P", "2b", 0.5, 0.1701, 0.6923]], "relaxed_in": "r²SCAN", "starting_structure": "a calculated one from the Open Quantum Materials Database"}, "values": {"mean_charges_e": {"Fe": 0.37, "Co": 0.22, "P": -0.3}, "charges_of_unlike_sites_e": {"Fe": {"from": 0.35, "to": 0.4}, "P1": -0.28, "P2": -0.32}, "mean_basin_volumes_Å3": {"Fe": 9.2, "Co": 9.4, "P": 13.1}}, "ground_state": {"method": "r²SCAN", "program": "our DFT code", "energy_above_hull_meV_per_atom": 4, "magnetic_order": "ferromagnetic", "kind_of_order_is_decided_in_this_method": false}, "notes_on_the_results": {"notes": ["The remaining notes are on the crystal's structure and ground state.", "The magnetic order is undecided, since the lowest states are too close to rank with confidence.", "In its magnetic order, a distortion strains the crystal by up to 0.3% and shifts atoms by up to 0.03 Å, which is averaged out in the structure that is given."]}, "run_times": {"this_property": ["Our DFT code, r²SCAN single point with Bader charges (8 atoms, 924 k-points, spin-polarised): 79 s on 16 vCPUs (AMD EPYC)."]}}